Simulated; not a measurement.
{"series": "Substitutes for Sb, and its vacancy, at the 30° Shockley partial (Sb core) in GaSb", "what_changes": "the defect", "about": "These values are gathered from the members' own records, and the series may have further members that aren't given here. A pair of members is compared in the methods that have both. The methods disagree on it if two put it in opposite orders, each by more than any stated margin, and it's otherwise too close to tell if one is within that margin. Signs are counted likewise. A percentage is null where the mean size is within the margin. Agreement between methods doesn't show that they're right.", "quantities": [{"quantity": "the binding energy at the best place found, with the Fermi level at mid-gap unless a note says otherwise, in eV (positive for attraction)", "methods_and_checks": ["Plane-wave PAW DFT, on periodic arrays of dislocations 1 to 4 nm apart. r²SCAN relaxed the structures, and the other methods are single points. This kind of calculation missed its small check against measurements. In Si, r²SCAN binds neutral O 44% and neutral B 90% more strongly than measured, and neutral Au 53% more weakly, though measurements average over sites. A weaker check of sites, mostly against images of nitride alloys, passed with 9 of 10: in eight cases in GaN, AlN and diamond (four from one experiment) r²SCAN puts the solute on the observed side of the core, as its size alone would, and in GaN it picks the dislocation that gathers more Al, but not the one that gathers more Mg. Binding energies in other hosts, and the charge levels, are unchecked."], "members": [{"member": "vacancy", "note": "Its charge is −1 at the core and −3 in the perfect crystal. Its record lists doubts.", "r²SCAN": 1.16, "HSE06": 1.34, "dielectric-dependent r²SCAN hybrid": 1.18}, {"member": "C", "note": "Its charge is −1 at the core and −1 in the perfect crystal. Its record lists doubts.", "r²SCAN": 0.62, "HSE06": 0.64, "dielectric-dependent r²SCAN hybrid": 0.64}, {"member": "N", "note": "Its charge is −2 at the core and 0 in the perfect crystal. Its record lists doubts.", "r²SCAN": 0.94, "HSE06": 0.94, "dielectric-dependent r²SCAN hybrid": 1.01}, {"member": "O", "note": "Its charge is −1 at the core and −1 in the perfect crystal. Its record lists doubts.", "r²SCAN": 1.44, "HSE06": 1.49, "dielectric-dependent r²SCAN hybrid": 1.49}, {"member": "Si", "note": "Its charge is −1 at the core and −1 in the perfect crystal. Its record lists doubts.", "r²SCAN": 0.22, "HSE06": 0.26, "dielectric-dependent r²SCAN hybrid": 0.24}, {"member": "P", "note": "Its record lists doubts.", "r²SCAN": 0.27, "HSE06": 0.28, "dielectric-dependent r²SCAN hybrid": 0.28}, {"member": "S", "note": "Its charge is −1 at the core and +1 in the perfect crystal. Its record lists doubts.", "r²SCAN": 0.95, "HSE06": 0.92, "dielectric-dependent r²SCAN hybrid": 1.0}, {"member": "Ga", "note": "Its charge is −2 at the core and −2 in the perfect crystal. Its record lists doubts.", "r²SCAN": 0.66, "HSE06": 0.74, "dielectric-dependent r²SCAN hybrid": 0.7}, {"member": "Ge", "note": "Its charge is −1 at the core and −1 in the perfect crystal. Its record lists doubts.", "r²SCAN": 0.25, "HSE06": 0.29, "dielectric-dependent r²SCAN hybrid": 0.27}, {"member": "Se", "note": "Its charge is −1 at the core and +1 in the perfect crystal. Its record lists doubts.", "r²SCAN": 0.71, "HSE06": 0.66, "dielectric-dependent r²SCAN hybrid": 0.75}, {"member": "In", "note": "Its charge is −2 at the core and −2 in the perfect crystal. The guest has left its site and is bonded to Sb, as when it changes places with a neighbour, both at the core and in the perfect crystal. Its record lists doubts.", "r²SCAN": 0.8, "HSE06": 0.86, "dielectric-dependent r²SCAN hybrid": 0.84}, {"member": "Te", "note": "Its charge is −1 at the core and +1 in the perfect crystal. Its record lists doubts.", "r²SCAN": 0.42, "HSE06": 0.37, "dielectric-dependent r²SCAN hybrid": 0.45}, {"member": "Bi", "note": "Its record lists doubts.", "r²SCAN": 0.11, "HSE06": 0.1, "dielectric-dependent r²SCAN hybrid": 0.11}], "agreement": {"margin": 0.03, "all methods": {"on_each_member's_sign": {"agree": 13, "disagree": 0}, "on_each_pair's_order": {"agree": 72, "disagree": 1, "too_close_to_tell": 5}}, "HSE06 against r²SCAN": {"on_each_member's_sign": {"agree": 13, "disagree": 0}, "on_each_pair's_order": {"agree": 72, "disagree": 1, "too_close_to_tell": 5}, "mean_difference": 0.0262, "mean_absolute_difference_as_percent_of_the_mean_size": 7.3, "mean_absolute_difference_in_changes_between_members_as_percent_of_their_mean_size": 14.6}, "dielectric-dependent r²SCAN hybrid against r²SCAN": {"on_each_member's_sign": {"agree": 13, "disagree": 0}, "on_each_pair's_order": {"agree": 75, "disagree": 0, "too_close_to_tell": 3}, "mean_difference": 0.0315, "mean_absolute_difference_as_percent_of_the_mean_size": 4.8, "mean_absolute_difference_in_changes_between_members_as_percent_of_their_mean_size": 4.7}}}]}